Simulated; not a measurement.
{"formula": "Na3Er(PO4)2", "space_group": "C2/m", "property": "refractive index and optical absorption", "method": {"name": "r²SCAN by independent particles, moved to HSE06's gap, without excitons, local fields, phonons or spin–orbit coupling", "program": "our DFT code", "known_error": "We have no test with 4f electrons held in the core, and in our tests on 54 other crystals with direct gaps over 1.2 eV, it missed the refractive index measured below the gap by 3% on average."}, "notes": ["The 4f electrons of Er are held in the core, so every transition from or to them is missing, and the real crystal can absorb light below these onsets.", "The onsets share the error of HSE06's gap. In our tests on 19 crystals other than halides to which it gave over 6 eV, HSE06 missed the measured gap, mostly an edge of absorption, by 0.65 eV on average, and was usually too narrow.", "The remaining notes are on the crystal's structure and ground state.", "Er is calculated as trivalent, with its 4f electrons held in the core, so their moment and levels are left out. Its PAW file is pslibrary's, regenerated with an added f projector that was set by agreement with VASP.", "The gap in r²SCAN is usually too narrow, but the 4f levels that are left out, above all Pr's and Tb's, can really lie inside a wide gap, and make the real one narrower still."], "structure": {"cell": {"a": 8.796, "b": 5.569, "c": 7.03, "beta": 90.03}, "sites": [["Na", "2a", 0, 0, 0], ["Na", "4i", 0.3144, 0, 0.7867], ["Er", "2c", 0, 0, 0.5], ["P", "4i", 0.3472, 0, 0.2725], ["O", "4i", 0.2495, 0, 0.4541], ["O", "4i", 0.2465, 0, 0.0981], ["O", "8j", 0.0472, 0.2746, 0.7265]], "relaxed_in": "r²SCAN", "starting_structure": "a guess, made by putting other elements into another crystal's structure, and relaxing or resizing it with learned potentials"}, "values": {"refractive_index_at_long_wavelengths": 1.6, "electronic_permittivity": 2.56, "refractive_index_at_589_nm": 1.61, "refractive_index_at_589_nm_by_polarisation": {"at 19° from c": 1.6, "along b": 1.61, "at 19° from a": 1.62}, "birefringence_at_long_wavelengths": 0.018, "birefringence_at_589_nm": 0.019, "abbe_number": 72, "onset_of_direct_absorption_at_1_per_μm_eV": 7.45, "onset_above_band_gap_eV": 0.78, "onset_of_direct_absorption_at_10_per_μm_eV": 8.27, "direct_absorption_at_589_nm_per_μm": 0, "efficiency_of_an_ideal_solar_cell_0.5_μm_thick_by_direct_absorption_percent": 0.0}, "ground_state": {"method": "r²SCAN", "program": "our DFT code", "energy_above_hull_meV_per_atom": 0, "magnetic_order_without_4f_moments": "none"}, "notes_on_the_results": {"notes": ["Every transition is moved up by 1.09 eV, which makes the least direct gap 6.70 eV, as in HSE06. The band gap in HSE06 is 6.67 eV, and without phonons nothing is absorbed between the two.", "The transition across r²SCAN's least direct gap, at Γ, is weak: its Kane energy 2|p|²/m is 0.02 eV, as a mean over polarisations. The first transition at that point whose mean Kane energy is 1 eV or more lies 1.44 eV higher.", "Direct absorption that is under 1 per μm, but can still matter in a thick piece, begins at the least direct gap of 6.70 eV.", "Some polarisation reaches 1 per μm at 7.05 eV, and at 7.79 eV all of them do, a spread of 0.74 eV. The first polarisation lies along b and the last at 5° from a, 90° apart.", "Up to 14 eV, the mean ε₂, smoothed by 0.1 eV, has peaks of 2.4 at 9.0 eV and 3.3 at 11.4 eV."]}, "run_times": {"this_property": ["Our DFT code, HSE06 single point with band energies (14 atoms, 36 k-points, bands at 3 k-points): 54 s on 16 vCPUs (Intel Xeon).", "Our DFT code, r²SCAN single point with independent-particle optics (14 atoms, 96 k-points, 48-point k-mesh for the optics, 95 bands, k·p interpolation between the k-points): 58 s on 4 vCPUs (Intel Xeon).", "Our DFT code, r²SCAN single point with independent-particle optics (14 atoms, 96 k-points, 1 k-point for the optics, 33 empty bands): 25 s on 4 vCPUs (Intel Xeon).", "Together these used 20 vCPU-minutes."]}}